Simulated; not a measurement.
{"material": "amorphous Hf₀.₇Si₀.₃O₂ on monolayer MoTe₂", "family": "amorphous insulators on monolayer channels", "design": {"channel": "MoTe2", "host": "Hf", "guest": "Si", "share": 0.3, "nitrogen": 0}, "what": "one periodic stack of amorphous Hf₀.₇Si₀.₃O₂ and monolayer MoTe₂, with two interfaces", "formula": "Hf33Mo12H8O98Si14Te24", "method": "A stack is periodic, with one perfect trigonal prismatic sheet of 12 formula units between the two faces of a film of the insulator. The film was melted and quenched alone by the learned potential PET-MAD, with every mass set to 25 u, and four hydrogens on each face, which extra anions balance (two H₂O in an oxide). Restraints kept it within 21 Å, the anions apart, and each hydrogen on an anion near its face. That potential, with D3's dispersion, laid the sheet on the film and set the stack's height. Then r²SCAN+rVV10 relaxed its atoms for up to about eight steps at Γ, and r²SCAN at one other k-point lined up the sheet and the film's middle by the potentials at their atoms. The insulator's edges are medians over 6 cells of the glass alone, which PET-MAD quenched and r²SCAN relaxed. They are from PBE0 with 1/ε∞ of exact exchange, in one snapshot of PET-MAD's zero-point and 300 K vibrations. The sheet is cut from the 2H crystal, as r²SCAN+rVV10 relaxes that. Its edges are the free sheet's in HSE06, each moved as spin–orbit coupling moves r²SCAN's. The code is our DFT code, but for the crystal, the spin–orbit shifts and the glass's ε∞, which are VASP's.", "check_against_measurements": {"summary": "This method failed its check, against 20 barriers for holes by photoemission on MoS₂ and WS₂ of one or more layers. A change of insulator was 1.31 eV off (root mean square), where 0.5 was allowed and predicting no change gives 1.28. The values were 1.0 eV off, and the worst, one each of TiO₂ and ZnO, 2.5 eV. Three changes of channel on silica were 0.95 eV off, against 0.57. Six conduction edges by internal photoemission were from 0.4 eV too low to 1.4 eV too high. These figures are from before hydrogen was tethered to the anions in the melt. The channel's gap, which the barrier for electrons subtracts, is unchecked, as are the density, the permittivity and the bonds.", "properties": {}}, "caveats": ["The barriers rest on the dipoles of the film's faces, which the potential and the assumed amount of hydrogen set, and the standard errors leave that out. The potential feels no long-range field, and nothing keeps a film unpolarised. So a stack's barriers are for the film's middle, between faces whose own can differ by 2 eV. An insulator that is grown on a sheet may meet it quite differently, and its screening of the sheet's gap isn't included.", "A stack has a gap if r²SCAN gives it over 0.3 eV at its one k-point. The others are averaged in, and the mean is unsound if they are the majority.", "By our own rule, a cell is partly crystallised if its cations' strongest Bragg peak is over half a perfect crystal's. Glassy ones have 0.15 to 0.4 of it, and some lie between.", "The hybrid's gaps of these glasses can miss those of real films by about 2 eV either way. Silica's is 9.9 eV against a measured 8.9 (Afanas'ev and Stesmans, 2000).", "The quick quench leaves defects in some films, such as molecules of water, or silicon with under four anions."], "this_stack": {"electron_barrier_ev": 2.267, "hole_barrier_ev": 3.26, "r2scan_gap_at_one_k_point_ev": 1.516}, "mean_of_all_stacks": {"electron_barrier_ev": 1.743, "hole_barrier_ev": 3.784, "percent_with_a_gap": 100.0}, "partly_crystallised": false, "strongest_bragg_peak_of_the_cations": 0.237, "closest_pair_across_without_hydrogen": {"atoms": "Te–O", "angstrom": 3.04}, "hydrogens_on_no_anion": 0, "oxygens_with_two_or_more_hydrogens": 1, "silicons_with_under_four_anions": 0, "quench_ps": 14.1, "structure_from_learned_potential": {"lattice_angstrom": [[12.271, 0.0, 0.0], [-6.135, 10.627, 0.0], [0.0, 0.0, 26.173]], "sites_fractional": [["Mo", 0.2015, 0.6779, 0.0651], ["Te", 0.8639, 0.3439, 0.9956], ["Te", 0.8629, 0.3447, 0.1328], ["Mo", 0.3635, 0.0102, 0.0647], ["Te", 0.0347, 0.6795, 0.9978], ["Te", 0.0336, 0.6772, 0.1314], ["Mo", 0.197, 0.1767, 0.0647], ["Te", 0.8645, 0.8436, 0.9956], ["Te", 0.8626, 0.8435, 0.1327], ["Mo", 0.3638, 0.5097, 0.0644], ["Te", 0.0304, 0.1767, 0.9958], ["Te", 0.0296, 0.1767, 0.1331], ["Mo", 0.531, 0.8441, 0.0642], ["Te", 0.1975, 0.5103, 0.9958], ["Te", 0.198, 0.5093, 0.1334], ["Mo", 0.5303, 0.3434, 0.0641], ["Te", 0.1972, 0.0106, 0.9956], ["Te", 0.1977, 0.011, 0.1337], ["Mo", 0.6969, 0.6769, 0.064], ["Te", 0.363, 0.3426, 0.9957], ["Te", 0.3646, 0.3435, 0.1332], ["Mo", 0.8634, 0.0103, 0.0641], ["Te", 0.5301, 0.6769, 0.9953], ["Te", 0.5304, 0.6767, 0.1327], ["Mo", 0.6968, 0.1768, 0.0641], ["Te", 0.3648, 0.8443, 0.9956], ["Te", 0.3658, 0.8447, 0.1334], ["Mo", 0.8635, 0.5108, 0.0641], ["Te", 0.5298, 0.1759, 0.9956], ["Te", 0.5306, 0.1776, 0.133], ["Mo", 0.0319, 0.8458, 0.0647], ["Te", 0.6972, 0.5105, 0.9953], ["Te", 0.6961, 0.5101, 0.1325], ["Mo", 0.0303, 0.3439, 0.0645], ["Te", 0.697, 0.01, 0.995], ["Te", 0.6967, 0.0101, 0.1327], ["Hf", 0.2235, 0.1, 0.6763], ["O", 0.9079, 0.7779, 0.4517], ["Si", 0.6914, 0.5238, 0.3455], ["O", 0.0554, 0.6542, 0.2868], ["O", 0.5553, 0.3475, 0.7832], ["Hf", 0.455, 0.1694, 0.7589], ["O", 0.5259, 0.8695, 0.7922], ["O", 0.6642, 0.1741, 0.3287], ["O", 0.0045, 0.0435, 0.4826], ["O", 0.3909, 0.6074, 0.7336], ["O", 0.9824, 0.272, 0.5495], ["Hf", 0.8933, 0.0776, 0.4351], ["O", 0.8414, 0.983, 0.2836], ["Hf", 0.8752, 0.5384, 0.5495], ["O", 0.3573, 0.3644, 0.3093], ["O", 0.1968, 0.7917, 0.8745], ["O", 0.1631, 0.686, 0.3786], ["Si", 0.6009, 0.7764, 0.5304], ["O", 0.5477, 0.3397, 0.5787], ["O", 0.394, 0.9889, 0.3159], ["Hf", 0.6567, 0.4082, 0.6385], ["O", 0.2859, 0.5711, 0.6238], ["O", 0.9575, 0.7309, 0.546], ["O", 0.5841, 0.01, 0.4805], ["Si", 0.1471, 0.6239, 0.321], ["Hf", 0.4258, 0.5215, 0.6619], ["O", 0.1132, 0.9305, 0.699], ["Si", 0.3326, 0.0131, 0.5682], ["O", 0.1531, 0.0846, 0.849], ["O", 0.7011, 0.1526, 0.5647], ["Hf", 0.843, 0.7668, 0.5926], ["O", 0.459, 0.8481, 0.4024], ["Hf", 0.2339, 0.5708, 0.7777], ["O", 0.9927, 0.2676, 0.4543], ["O", 0.8168, 0.3978, 0.6087], ["O", 0.2012, 0.8829, 0.5506], ["O", 0.1875, 0.9803, 0.4539], ["O", 0.0485, 0.6621, 0.6905], ["O", 0.0501, 0.3739, 0.6357], ["Hf", 0.5324, 0.7963, 0.7221], ["O", 0.3178, 0.6606, 0.8452], ["O", 0.7067, 0.8765, 0.851], ["Hf", 0.0613, 0.3521, 0.3816], ["O", 0.0816, 0.1344, 0.6789], ["O", 0.5129, 0.9273, 0.8786], ["O", 0.2872, 0.6947, 0.298], ["O", 0.2711, 0.7615, 0.6509], ["O", 0.354, 0.0152, 0.6967], ["Hf", 0.9829, 0.0992, 0.5539], ["O", 0.9271, 0.4277, 0.5117], ["O", 0.0772, 0.4862, 0.4359], ["O", 0.806, 0.0484, 0.5075], ["O", 0.5145, 0.904, 0.6712], ["O", 0.1725, 0.3876, 0.7794], ["Si", 0.1817, 0.7395, 0.5382], ["O", 0.7685, 0.5796, 0.6026], ["O", 0.918, 0.1759, 0.723], ["O", 0.3057, 0.772, 0.7572], ["Si", 0.0255, 0.3809, 0.4985], ["Hf", 0.6711, 0.5121, 0.7534], ["O", 0.857, 0.5899, 0.7889], ["O", 0.9338, 0.9773, 0.3877], ["Hf", 0.4225, 0.8518, 0.3292], ["O", 0.9372, 0.5941, 0.4166], ["Si", 0.8343, 0.629, 0.4409], ["O", 0.7269, 0.7751, 0.5441], ["O", 0.3774, 0.4251, 0.5916], ["O", 0.6768, 0.6719, 0.7743], ["O", 0.475, 0.672, 0.5552], ["O", 0.0871, 0.4732, 0.3269], ["Si", 0.6743, 0.0364, 0.5298], ["O", 0.5297, 0.7108, 0.6539], ["Hf", 0.8523, 0.2515, 0.6097], ["Si", 0.932, 0.6689, 0.2883], ["Si", 0.6251, 0.9462, 0.8398], ["O", 0.3166, 0.7563, 0.5453], ["Si", 0.2491, 0.2413, 0.3407], ["O", 0.9133, 0.1837, 0.3642], ["O", 0.8217, 0.5507, 0.3194], ["O", 0.3229, 0.1802, 0.3693], ["Hf", 0.1075, 0.9876, 0.7859], ["Hf", 0.7972, 0.8423, 0.7965], ["O", 0.0775, 0.6238, 0.5755], ["O", 0.952, 0.982, 0.7587], ["Si", 0.5795, 0.9096, 0.4383], ["O", 0.4331, 0.9873, 0.5971], ["Hf", 0.3638, 0.8694, 0.8277], ["O", 0.5984, 0.8053, 0.4696], ["O", 0.2734, 0.1461, 0.7501], ["O", 0.7253, 0.087, 0.8215], ["Hf", 0.7399, 0.0712, 0.3272], ["O", 0.6035, 0.5361, 0.2993], ["O", 0.5305, 0.2428, 0.6777], ["O", 0.2624, 0.3652, 0.6784], ["O", 0.7261, 0.6012, 0.3979], ["Hf", 0.0127, 0.7052, 0.8341], ["O", 0.2936, 0.1007, 0.6045], ["Hf", 0.9823, 0.9718, 0.3205], ["Hf", 0.8899, 0.0059, 0.6866], ["O", 0.7309, 0.1737, 0.669], ["O", 0.5791, 0.3762, 0.3559], ["Hf", 0.375, 0.2738, 0.5546], ["Hf", 0.2118, 0.8327, 0.7107], ["O", 0.4896, 0.2665, 0.2737], ["Hf", 0.7612, 0.1671, 0.7528], ["O", 0.7091, 0.9939, 0.4031], ["Hf", 0.5364, 0.0807, 0.6626], ["O", 0.5755, 0.1056, 0.7419], ["O", 0.5677, 0.491, 0.6849], ["O", 0.9937, 0.9451, 0.5701], ["O", 0.9483, 0.833, 0.8269], ["O", 0.8769, 0.087, 0.6177], ["O", 0.8722, 0.6535, 0.2313], ["Hf", 0.9378, 0.5153, 0.7431], ["O", 0.1711, 0.4599, 0.5196], ["Hf", 0.3473, 0.1381, 0.4455], ["O", 0.6062, 0.902, 0.5623], ["O", 0.7745, 0.4773, 0.7037], ["Hf", 0.0401, 0.8947, 0.4978], ["O", 0.3917, 0.0375, 0.8128], ["O", 0.3883, 0.1099, 0.5213], ["O", 0.1001, 0.493, 0.7157], ["Si", 0.0767, 0.6193, 0.4289], ["O", 0.8477, 0.841, 0.659], ["Hf", 0.1298, 0.5842, 0.6449], ["Hf", 0.4265, 0.7735, 0.6051], ["O", 0.186, 0.3002, 0.3779], ["O", 0.1279, 0.7068, 0.4798], ["O", 0.0736, 0.5925, 0.7997], ["O", 0.7233, 0.9082, 0.7338], ["Hf", 0.1, 0.3166, 0.712], ["O", 0.8491, 0.3418, 0.7677], ["Hf", 0.4985, 0.1647, 0.3388], ["O", 0.1377, 0.1308, 0.3062], ["O", 0.9228, 0.6121, 0.8961], ["O", 0.7757, 0.54, 0.4902], ["O", 0.5922, 0.9133, 0.3028], ["O", 0.1691, 0.2204, 0.5661], ["Si", 0.497, 0.3843, 0.3025], ["O", 0.365, 0.2892, 0.4816], ["O", 0.9675, 0.8072, 0.3093], ["O", 0.4874, 0.1343, 0.4124], ["Hf", 0.194, 0.3929, 0.5839], ["O", 0.1503, 0.8479, 0.7848], ["O", 0.826, 0.1883, 0.2572], ["H", 0.7717, 0.9104, 0.268], ["H", 0.8116, 0.2569, 0.2492], ["H", 0.885, 0.1877, 0.233], ["H", 0.9322, 0.7078, 0.2063], ["H", 0.1981, 0.7382, 0.9012], ["H", 0.3853, 0.6573, 0.8625], ["H", 0.8406, 0.539, 0.8941], ["H", 0.2202, 0.1701, 0.8518]]}, "structure_after_r2scan": {"lattice_angstrom": [[12.271, 0.0, 0.0], [-6.135, 10.627, 0.0], [0.0, 0.0, 26.173]], "sites_fractional": [["Mo", 0.2392, 0.6626, 0.0662], ["Te", 0.9, 0.3304, 0.9947], ["Te", 0.8994, 0.3299, 0.1324], ["Mo", 0.3976, 0.9935, 0.0646], ["Te", 0.0718, 0.6638, 0.9984], ["Te", 0.0683, 0.6639, 0.1311], ["Mo", 0.2344, 0.1629, 0.0643], ["Te", 0.9002, 0.8302, 0.9941], ["Te", 0.8993, 0.8334, 0.1319], ["Mo", 0.3984, 0.4935, 0.0647], ["Te", 0.0676, 0.1648, 0.9954], ["Te", 0.0651, 0.1628, 0.1319], ["Mo", 0.5666, 0.8316, 0.0642], ["Te", 0.235, 0.4974, 0.9956], ["Te", 0.234, 0.4939, 0.1345], ["Mo", 0.5635, 0.3276, 0.0642], ["Te", 0.2337, 0.997, 0.9949], ["Te", 0.2328, 0.9966, 0.1337], ["Mo", 0.735, 0.6637, 0.0639], ["Te", 0.3987, 0.3286, 0.9951], ["Te", 0.3993, 0.3282, 0.1339], ["Mo", 0.8981, 0.9964, 0.0627], ["Te", 0.5659, 0.6626, 0.9961], ["Te", 0.5674, 0.6632, 0.1324], ["Mo", 0.7339, 0.1628, 0.0636], ["Te", 0.3988, 0.8279, 0.9958], ["Te", 0.4026, 0.831, 0.1346], ["Mo", 0.8975, 0.4943, 0.0641], ["Te", 0.5645, 0.1606, 0.9955], ["Te", 0.5662, 0.1618, 0.1327], ["Mo", 0.0671, 0.8336, 0.064], ["Te", 0.7302, 0.4937, 0.9962], ["Te", 0.73, 0.4941, 0.1326], ["Mo", 0.0671, 0.3323, 0.0641], ["Te", 0.7317, 0.9964, 0.994], ["Te", 0.7341, 0.9971, 0.1324], ["Hf", 0.2159, 0.1038, 0.6764], ["O", 0.9014, 0.7813, 0.45], ["Si", 0.6841, 0.5242, 0.3432], ["O", 0.0513, 0.6571, 0.2887], ["O", 0.5481, 0.3543, 0.7826], ["Hf", 0.4467, 0.1752, 0.7595], ["O", 0.517, 0.8769, 0.7908], ["O", 0.6536, 0.1731, 0.3293], ["O", 0.9949, 0.0454, 0.4822], ["O", 0.382, 0.6112, 0.7331], ["O", 0.9735, 0.2748, 0.5498], ["Hf", 0.8848, 0.0798, 0.4345], ["O", 0.8336, 0.9858, 0.2839], ["Hf", 0.8648, 0.5415, 0.5491], ["O", 0.3482, 0.3642, 0.3091], ["O", 0.1886, 0.8013, 0.8746], ["O", 0.1609, 0.6882, 0.3795], ["Si", 0.5908, 0.7787, 0.531], ["O", 0.5396, 0.3445, 0.5784], ["O", 0.3819, 0.987, 0.3171], ["Hf", 0.6464, 0.4129, 0.6391], ["O", 0.2765, 0.5758, 0.6243], ["O", 0.9474, 0.7338, 0.5456], ["O", 0.575, 0.0118, 0.4801], ["Si", 0.1423, 0.6248, 0.3219], ["Hf", 0.4162, 0.527, 0.6625], ["O", 0.1045, 0.9352, 0.6995], ["Si", 0.3237, 0.0158, 0.5681], ["O", 0.144, 0.0878, 0.8489], ["O", 0.6934, 0.1564, 0.5638], ["Hf", 0.8346, 0.7712, 0.5931], ["O", 0.4509, 0.8507, 0.402], ["Hf", 0.2246, 0.5756, 0.7781], ["O", 0.986, 0.2699, 0.4553], ["O", 0.8057, 0.4007, 0.6091], ["O", 0.1916, 0.8859, 0.5508], ["O", 0.1795, 0.9835, 0.4541], ["O", 0.0383, 0.6651, 0.6909], ["O", 0.0393, 0.3782, 0.6359], ["Hf", 0.5276, 0.7998, 0.7226], ["O", 0.3106, 0.6673, 0.8442], ["O", 0.6964, 0.88, 0.8494], ["Hf", 0.052, 0.3526, 0.3824], ["O", 0.0746, 0.1389, 0.6781], ["O", 0.5043, 0.9336, 0.8776], ["O", 0.2811, 0.693, 0.2978], ["O", 0.2601, 0.7651, 0.6509], ["O", 0.3447, 0.0175, 0.6974], ["Hf", 0.9743, 0.1024, 0.5537], ["O", 0.9183, 0.4302, 0.5124], ["O", 0.0684, 0.4879, 0.4369], ["O", 0.7976, 0.0516, 0.507], ["O", 0.5038, 0.9062, 0.6727], ["O", 0.1642, 0.3927, 0.7793], ["Si", 0.1717, 0.7421, 0.5383], ["O", 0.7584, 0.5835, 0.6021], ["O", 0.9094, 0.1807, 0.7217], ["O", 0.2937, 0.7739, 0.7578], ["Si", 0.0174, 0.384, 0.4991], ["Hf", 0.6639, 0.5196, 0.7535], ["O", 0.8459, 0.5928, 0.7903], ["O", 0.9289, 0.9843, 0.3857], ["Hf", 0.4138, 0.8516, 0.3289], ["O", 0.9322, 0.5981, 0.4142], ["Si", 0.8288, 0.6325, 0.4386], ["O", 0.7177, 0.7786, 0.5448], ["O", 0.3689, 0.4291, 0.5918], ["O", 0.6691, 0.6825, 0.7703], ["O", 0.4649, 0.6753, 0.5562], ["O", 0.0797, 0.4742, 0.3281], ["Si", 0.6659, 0.0395, 0.5291], ["O", 0.5216, 0.7153, 0.6538], ["Hf", 0.8426, 0.2553, 0.6095], ["Si", 0.9272, 0.6701, 0.2874], ["Si", 0.616, 0.9511, 0.839], ["O", 0.3063, 0.7586, 0.5456], ["Si", 0.2402, 0.2416, 0.3404], ["O", 0.9022, 0.188, 0.3652], ["O", 0.8119, 0.5489, 0.3154], ["O", 0.3152, 0.1833, 0.3702], ["Hf", 0.0999, 0.9929, 0.786], ["Hf", 0.7907, 0.8502, 0.7955], ["O", 0.0669, 0.6272, 0.5755], ["O", 0.946, 0.9906, 0.7585], ["Si", 0.5711, 0.9113, 0.4381], ["O", 0.4234, 0.9887, 0.5972], ["Hf", 0.3542, 0.874, 0.8283], ["O", 0.5883, 0.8068, 0.4701], ["O", 0.2661, 0.1521, 0.7495], ["O", 0.7176, 0.092, 0.821], ["Hf", 0.7306, 0.0718, 0.3267], ["O", 0.594, 0.5343, 0.2976], ["O", 0.5189, 0.2452, 0.677], ["O", 0.2499, 0.3708, 0.6765], ["O", 0.7222, 0.605, 0.3948], ["Hf", 0.005, 0.7118, 0.8348], ["O", 0.2854, 0.1034, 0.6044], ["Hf", 0.9742, 0.971, 0.3189], ["Hf", 0.8839, 0.0118, 0.6861], ["O", 0.7206, 0.1746, 0.6684], ["O", 0.5716, 0.3777, 0.3555], ["Hf", 0.3668, 0.278, 0.5546], ["Hf", 0.2016, 0.8355, 0.7112], ["O", 0.4787, 0.2636, 0.2744], ["Hf", 0.7519, 0.1693, 0.752], ["O", 0.7008, 0.9935, 0.403], ["Hf", 0.5261, 0.0826, 0.6634], ["O", 0.5674, 0.1122, 0.7417], ["O", 0.5579, 0.495, 0.6847], ["O", 0.9847, 0.9481, 0.5699], ["O", 0.9397, 0.8378, 0.8247], ["O", 0.8689, 0.0907, 0.6172], ["O", 0.8876, 0.6651, 0.2278], ["Hf", 0.9276, 0.5197, 0.7442], ["O", 0.1622, 0.4636, 0.5209], ["Hf", 0.3403, 0.141, 0.4459], ["O", 0.5977, 0.9059, 0.5622], ["O", 0.7651, 0.4827, 0.7041], ["Hf", 0.0307, 0.8977, 0.4971], ["O", 0.3843, 0.0434, 0.8127], ["O", 0.3803, 0.1122, 0.5212], ["O", 0.0919, 0.4985, 0.716], ["Si", 0.0701, 0.6217, 0.4288], ["O", 0.8391, 0.8444, 0.6596], ["Hf", 0.1193, 0.588, 0.645], ["Hf", 0.4167, 0.7785, 0.6058], ["O", 0.1751, 0.2991, 0.3775], ["O", 0.1174, 0.7094, 0.4799], ["O", 0.0627, 0.5966, 0.8004], ["O", 0.7178, 0.9198, 0.7334], ["Hf", 0.0899, 0.3221, 0.7123], ["O", 0.8408, 0.3446, 0.7661], ["Hf", 0.4883, 0.1631, 0.3391], ["O", 0.131, 0.1296, 0.3059], ["O", 0.9271, 0.6367, 0.9004], ["O", 0.7702, 0.5439, 0.488], ["O", 0.5829, 0.9151, 0.3025], ["O", 0.1607, 0.2234, 0.5662], ["Si", 0.4876, 0.383, 0.3022], ["O", 0.3571, 0.2924, 0.4817], ["O", 0.9532, 0.8031, 0.3112], ["O", 0.48, 0.1369, 0.4129], ["Hf", 0.1859, 0.3961, 0.5853], ["O", 0.1432, 0.8535, 0.7851], ["O", 0.8133, 0.1869, 0.2566], ["H", 0.769, 0.9194, 0.2634], ["H", 0.7974, 0.2537, 0.247], ["H", 0.868, 0.1815, 0.2314], ["H", 0.9568, 0.6825, 0.205], ["H", 0.1842, 0.7594, 0.9065], ["H", 0.3512, 0.6505, 0.872], ["H", 0.844, 0.567, 0.9063], ["H", 0.2052, 0.1717, 0.8587]]}, "definitions": "The barrier for holes is the channel's valence edge less the insulator's, and that for electrons is the insulator's conduction edge less the channel's. By our own rule, the glass's valence edge passes over one filled level for every 20 anions, which in oxides usually puts it 0.2 to 0.7 eV under the highest, and with nitrogen can put it further. Its conduction edge passes over up to as many empty levels that are spread over fewer than ten atoms.", "run_times": ["r²SCAN and HSE06 on the channel in our DFT code, 2 runs (3 to 12 atoms): 17 to 235 s each on 16 vCPUs (AMD EPYC, Intel Xeon).", "melt, quench and vibrations of the glass with PET-MAD, 6 runs (102 atoms): 1,969 to 2,621 s each on 4 vCPUs (AMD EPYC).", "r²SCAN relaxation of the glass in our DFT code, 6 runs (102 atoms): 174 to 953 s each on 16 vCPUs (AMD EPYC, Intel Xeon).", "levels of the glass in our DFT code, once with HSE06 and twice with dielectric-dependent PBE0, 6 runs (102 atoms): 341 to 704 s each on 16 vCPUs (AMD EPYC, Intel Xeon).", "melt and quench of the film with PET-MAD, 16 runs (153 atoms): 991 to 2,753 s each on 4 vCPUs (AMD EPYC, Intel Xeon).", "relaxation of the sheet on the film with PET-MAD and D3, 16 runs (189 atoms): 344 to 737 s each on 4 vCPUs (AMD EPYC, Intel Xeon).", "r²SCAN+rVV10 relaxation of the stack in our DFT code, 16 runs (189 atoms): 135 to 258 s each on 16 vCPUs (AMD EPYC, Intel Xeon)."]}